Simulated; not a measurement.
{"formula": "V2S3", "space_group": "P2_1/m", "property": "orbital make-up of the electronic states", "method": {"name": "r²SCAN, with Löwdin's projections of the states", "program": "our DFT code", "known_error": "In our tests on 61 crystals, our DFT code and VASP agreed within 0.05 eV on a centre and 1 point on a share nine times in ten, but another choice of orbitals often changes a share by 10 to 60% of itself, and typically moves a centre by 0.1 eV, or by 0.3 for an early metal's d and 0.7 for a metal's p."}, "notes": ["Our DFT code projects the states on free atoms' orbitals, made orthogonal by Löwdin's method, and our own script averages over energy, so counts and shares are approximate.", "A shell's centre is the mean energy of the middle 80% of its filled states, over all its element's atoms, and its marks are the means around their 10% and 90% points. Its count includes its share of the bonds, so a formally empty shell has one too.", "Energies are from the valence-band top, and states are counted down to −17 eV. A shell may have gaps between its marks, so its centre is a mean and needn't be a level. Weight in a distant band can pull a mark far out, and the centre too.", "The shares of the highest filled and the lowest empty state are means over any states that are degenerate with them. Those within 0.3 eV can differ, since a flatter band nearby can outweigh that state.", "The rest of the states lies in shells that aren't named, such as most elements' outer s, or in no orbital, as between the atoms. Most metals' empty p shells aren't projected on, so their neighbours' counts and shares take in part of that weight.", "The remaining notes are on the crystal's structure and ground state.", "r²SCAN can choose the wrong magnetic order, or give one to a crystal that really has none."], "caution": "The crystal's structure or ground state is in some doubt; see the notes after the results.", "values": {"filled_shells": {"V 3d": {"electrons_per_atom": 3.7, "centre_eV": -2.36, "lower_mark_eV": -6.1, "upper_mark_eV": -0.5}, "S 3p": {"electrons_per_atom": 4.6, "centre_eV": -3.82, "lower_mark_eV": -5.7, "upper_mark_eV": -2.0}}, "shares_within_0.3_eV_of_the_valence_band_top_percent": {"V 3d": 78, "S 3p": 19, "the rest": 3}, "shares_within_0.3_eV_of_the_conduction_band_bottom_percent": {"V 3d": 79, "S 3p": 17, "the rest": 3}, "shares_of_the_highest_filled_state_percent": {"V 3d": 62, "S 3p": 35, "the rest": 3}, "shares_of_the_lowest_empty_state_percent": {"V 3d": 86, "S 3p": 13, "the rest": 1}}, "structure": {"cell": {"a": 5.979, "b": 3.475, "c": 8.516, "beta": 102.98}, "sites": [["V", "2e", 0.115, 0.25, 0.1429], ["V", "2e", 0.2905, 0.25, 0.5097], ["S", "2e", 0.5176, 0.25, 0.3217], ["S", "2e", 0.7473, 0.25, -0.0015], ["S", "2e", 0.961, 0.25, 0.6541]], "relaxed_in": "r²SCAN", "starting_structure": "a calculated one, made by putting other elements into a structure from the Materials Project or the Crystallography Open Database and relaxing it with the learned potential PET-OMat"}, "ground_state": {"method": "r²SCAN", "program": "our DFT code", "energy_above_hull_meV_per_atom": 18, "magnetic_order": "antiferromagnetic"}, "notes_on_the_results": {"notes": ["The remaining notes are on the crystal's structure and ground state.", "Calculated moments can open a gap as narrow as this crystal's in one that is really a metal, as r²SCAN's do in TaSe₂, though a real gap may also be wider."]}, "run_times": {"this_property": ["Our DFT code, r²SCAN single point with density of states (20 atoms, 108 k-points, 672-point k-mesh for the density of states, spin-polarised): 55 s on 16 vCPUs (AMD EPYC)."]}}